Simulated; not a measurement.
{"formula": "YMg3Ag4", "space_group": "P4/mmm", "property": "Bader charges", "method": {"name": "r²SCAN, with Bader's analysis of the density", "program": "our DFT code", "known_error": "In our tests on over 100 crystals, our DFT code's and VASP's mean charges of an element differed by 0.01 e in the median, and by about 0.3 e at most, in perchlorates, where our DFT code's match a calculation with all the electrons."}, "notes": ["Sites are numbered by element in the order of the structure's list, and are given only where an element's atoms differ by 0.05 e or more.", "A Bader charge is not an oxidation state: in a salt it's usually smaller, and in an alloy it also counts how the atoms share the space.", "Our own script averages the atoms' charges, and gives any maximum of the density on a bond between two like atoms of a non-metal or metalloid to those atoms.", "Electrons between the atoms, as in an electride, count as an atom's unless the density has a maximum there."], "values": {"mean_charges_e": {"Y": 1.65, "Mg": 1.52, "Ag": -1.55}, "charges_of_unlike_sites_e": {"Mg1": 1.52, "Mg2": 1.47, "Mg3": 1.56}, "mean_basin_volumes_Å3": {"Y": 16.0, "Mg": 6.8, "Ag": 30.4}}, "structure": {"cell": {"a": 4.784, "c": 6.908}, "sites": [["Y", "1a", 0, 0, 0], ["Mg", "1b", 0, 0, 0.5], ["Mg", "1c", 0.5, 0.5, 0], ["Mg", "1d", 0.5, 0.5, 0.5], ["Ag", "4i", 0, 0.5, 0.2699]], "relaxed_in": "r²SCAN", "starting_structure": "a calculated one from the Alexandria database"}, "ground_state": {"method": "r²SCAN", "program": "our DFT code", "energy_above_hull_meV_per_atom": 38, "magnetic_order": "none"}, "run_times": {"this_property": ["Our DFT code, r²SCAN single point with Bader charges (8 atoms, 500 k-points): 15 s on 4 vCPUs (AMD EPYC)."]}}